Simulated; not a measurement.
{"formula": "Tm2ReB6", "space_group": "Pbam", "property": "orbital make-up of the electronic states", "method": {"name": "r²SCAN, with Löwdin's projections of the states", "program": "our DFT code", "known_error": "In our tests on 61 crystals, our DFT code and VASP agreed within 0.05 eV on a centre and 1 point on a share nine times in ten, but another choice of orbitals often changes a share by 10 to 60% of itself, and typically moves a centre by 0.1 eV, or by 0.3 for an early metal's d and 0.7 for a metal's p."}, "notes": ["Our DFT code projects the states on free atoms' orbitals, made orthogonal by Löwdin's method, and our own script averages over energy, so counts and shares are approximate.", "A shell's centre is the mean energy of the middle 80% of its filled states, over all its element's atoms, and its marks are the means around their 10% and 90% points. Its count includes its share of the bonds, so a formally empty shell has one too.", "Energies are from the Fermi level, and states are counted down to −12 eV, or −17 for Tm 5d and B 2p. A shell may have gaps between its marks, so its centre is a mean and needn't be a level. Weight in a distant band can pull a mark far out, and the centre too.", "Densities of states are of both spins, and are converged to about 5%, except beside narrow peaks and in dips. Those at the Fermi level are averaged over about 0.1 eV, so beside a steep edge they take in its tail.", "The rest of the states lies in shells that aren't named, such as most elements' outer s, or in no orbital, as between the atoms. Most metals' empty p shells aren't projected on, so their neighbours' counts and shares take in part of that weight.", "The d shell of Tm is wide enough to take in part of the neighbours' states, so its weight in the filled states and at the Fermi level can be too high.", "These states are calculated without spin–orbit coupling, which would split Re 5d.", "The remaining notes are on the crystal's structure and ground state.", "Tm is calculated as trivalent, with its 4f electrons held in the core, so their moment and levels are left out. Its PAW file is pslibrary's, regenerated with an added f projector that was set by agreement with VASP.", "The ground state's values with spin–orbit coupling are our DFT code's without it, plus the changes that VASP finds in r²SCAN, since our DFT code can't add it with our PAW files that hold 4f electrons in the core."], "values": {"filled_shells": {"Tm 5d": {"electrons_per_atom": 2.1, "centre_eV": -3.61, "lower_mark_eV": -9.3, "upper_mark_eV": -0.7}, "Re 5d": {"electrons_per_atom": 5.7, "centre_eV": -2.61, "lower_mark_eV": -6.8, "upper_mark_eV": -0.4}, "B 2p": {"electrons_per_atom": 2.5, "centre_eV": -4.01, "lower_mark_eV": -8.7, "upper_mark_eV": -1.3}}, "states_at_the_fermi_level_per_eV_per_atom": 0.19, "mean_states_per_eV_per_atom_in_ranges_from_the_fermi_level": {"−1.5 to 0 eV": 0.36, "−0.3 to 0 eV": 0.32, "0 to 0.3 eV": 0.12, "0 to 1.5 eV": 0.1}, "shares_at_the_fermi_level_percent": {"Re 5d": 49, "B 2p": 30, "Tm 5d": 17, "the rest": 4}, "states_at_the_fermi_level_per_eV_per_atom_of_its_element": {"Tm 5d": 0.15, "Re 5d": 0.82, "B 2p": 0.083}}, "structure": {"cell": {"a": 9.081, "b": 11.433, "c": 3.63}, "sites": [["Tm", "4g", 0.0572, 0.1301, 0], ["Tm", "4g", 0.1767, 0.414, 0], ["Re", "4g", 0.1385, 0.6794, 0], ["B", "4h", 0.0186, 0.2881, 0.5], ["B", "4h", 0.053, 0.5668, 0.5], ["B", "4h", 0.0996, 0.9722, 0.5], ["B", "4h", 0.1305, 0.8151, 0.5], ["B", "4h", 0.2076, 0.2352, 0.5], ["B", "4h", 0.2502, 0.0809, 0.5]], "relaxed_in": "r²SCAN", "starting_structure": "a calculated one from the Materials Project"}, "ground_state": {"method": "r²SCAN", "program": "our DFT code", "energy_above_hull_meV_per_atom": 0, "magnetic_order_without_4f_moments": "none"}, "notes_on_the_results": {"notes": ["Within 1.5 eV of the Fermi level the density of states, per eV and atom and averaged over about 0.1 eV, is highest (0.42) at −1.20 eV. Within 1.5 eV of the Fermi level it is lowest (0.076) at +0.95 eV."]}, "run_times": {"this_property": ["Our DFT code, r²SCAN single point with density of states (36 atoms, 120 k-points, 864-point k-mesh for the density of states): 91 s on 16 vCPUs (AMD EPYC)."]}}